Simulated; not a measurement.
{"formula": "AgSnBr3", "space_group": "P2_1/m", "property": "Bader charges", "method": {"name": "r²SCAN+rVV10, with Bader's analysis of the density", "program": "our DFT code", "known_error": "In our tests on over 100 crystals, our DFT code's and VASP's mean charges of an element differed by 0.01 e in the median, and by about 0.3 e at most, in perchlorates, where our DFT code's match a calculation with all the electrons."}, "notes": ["A Bader charge is not an oxidation state: in a salt it's usually smaller, and in an alloy it also counts how the atoms share the space.", "Our own script averages the atoms' charges, and gives any maximum of the density on a bond between two like atoms of a non-metal or metalloid to those atoms.", "The values leave out spin–orbit coupling.", "The remaining notes are on the crystal's structure and ground state.", "r²SCAN+rVV10 puts Cu's and Ag's filled d levels too high, so such a compound's gap is typically 1 to 2 eV too narrow, and can close."], "caution": "The crystal's structure or ground state is in some doubt; see the notes after the results.", "structure": {"cell": {"a": 5.974, "b": 4.185, "c": 11.823, "beta": 101.66}, "sites": [["Ag", "2e", 0.2209, 0.25, 0.4339], ["Sn", "2e", 0.321, 0.25, 0.8101], ["Br", "2e", -0.1433, 0.25, 0.7283], ["Br", "2e", 0.7027, 0.25, 0.4003], ["Br", "2e", 0.7723, 0.25, 1.0443]], "relaxed_in": "r²SCAN+rVV10", "starting_structure": "a calculated one from the Alexandria database"}, "values": {"mean_charges_e": {"Ag": 0.53, "Sn": 1.17, "Br": -0.57}, "mean_basin_volumes_Å3": {"Ag": 20.1, "Sn": 24.8, "Br": 32.9}}, "ground_state": {"method": "r²SCAN+rVV10", "program": "our DFT code", "energy_above_hull_meV_per_atom": 20, "magnetic_order": "none"}, "notes_on_the_results": {"notes": ["The remaining notes are on the crystal's structure and ground state.", "The crystal's relaxation moved far from the starting structure."]}, "run_times": {"this_property": ["Our DFT code, r²SCAN+rVV10 single point with Bader charges (10 atoms, 144 k-points): 14 s on 16 vCPUs (Intel Xeon)."]}}